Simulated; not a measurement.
{"formula": "KSr3Cu4Cl12", "space_group": "R32", "property": "magnetic ground state among collinear orders", "method": {"name": "r²SCAN+U+rVV10 (U = 3 eV on Cu)", "program": "dft", "known_error": "It can choose the wrong order, or give one to a crystal that really has none, and on three antiferromagnets of divalent Cu in our tests, r²SCAN with a U made the strongest coupling 1.3 to 1.9 times the measured one. Its competing phases and elements may have used any of our builds. Put on one zero, their energies agreed within 0.13 meV per atom in nine of ten, but about one magnetic run in fifty ended in another state."}, "notes": ["The moments are spins alone, and a site's is that within a sphere whose radius is about 0.4 of its atom's shortest bond.", "A label such as Cu1 counts that element's sites, in the structure's order."], "caution": "Some of these results are doubtful; see the notes after them.", "values": {"magnetic_order": "ferromagnetic", "kind_of_order_is_decided_in_this_method": false, "net_moment_μB_per_formula_unit": 1.0, "magnetisation_T": 0.019, "site_moments_μB": {"Cu1": 0.04, "Cu2": 0.22, "Cl1": 0.03}, "spin_polarisation_at_fermi_level_percent": -100, "whole_band_gap_of_the_insulating_spin_eV": 3.93, "list_of_orders": [{"order": "parallel spins", "energy_meV_per_magnetic_atom": 0}, {"order": "spins opposed in none of the Cu2–Cu2 pairs at 4.28 Å and 2/3 at 6.65 Å", "energy_meV_per_magnetic_atom": 1.9}, {"order": "spins opposed in 2/3 of the Cu2–Cu2 pairs at 4.28 Å and 2/3 at 6.65 Å", "energy_meV_per_magnetic_atom": 4.6}, {"order": "spins opposed in all of the Cu2–Cu2 pairs at 4.28 Å and 1/3 at 6.65 Å", "energy_meV_per_magnetic_atom": 6.2}]}, "structure": {"cell": {"a": 14.281, "c": 10.32}, "sites": [["K", "3a", 0, 0, 0], ["Sr", "9d", 0.5489, 0, 0], ["Cu", "3b", 0, 0, 0.5], ["Cu", "9e", 0.4365, 0, 0.5], ["Cl", "9e", 0.5959, 0, 0.5], ["Cl", "9e", 0.8457, 0, 0.5], ["Cl", "18f", 0.0305, 0.1969, 0.179]], "relaxed_in": "r²SCAN+U+rVV10 (U = 3 eV on Cu)", "starting_structure": "a calculated one from the Alexandria database"}, "ground_state": {"method": "r²SCAN+U+rVV10", "program": "dft", "energy_above_hull_meV_per_atom": 131}, "notes_on_the_results": {"notes": ["By their coarse meshes of k-points, the list's energies can be several meV off.", "The polarisation is averaged over about 0.1 eV, and is negative since it favours the minority spin.", "The magnetic order is undecided, since the lowest states are too close to rank with confidence. One of them has opposed spins and no net moment, and the values are for another.", "This is the lowest state found from eight collinear starts. The list's distances and energies, per magnetic atom, are from rougher runs with fewer k-points, on the structure relaxed from parallel spins. With the full k-points, and relaxed only where that promised a gain, the best other state lies 1.8 meV per magnetic atom higher. The list leaves out further states, from +7.2 up. The atoms that count as magnetic here are 3/4 of the Cu.", "The electrons with a U may settle in several states, and this is the lowest that a search found in this cell.", "The ground state's Fermi level lies less than 0.1 eV below a gap of about 3.5 eV, with 1 hole between them for every 20 atoms. A functional without exact exchange, or a high symmetry, can spread out a carrier that the real crystal traps. It is a half-metal, with its gap in the majority spin.", "The crystal comes out as a metal with its U, which suits insulators: a U favours moments, and an order of charges or orbitals that would open a gap can be missed."]}}